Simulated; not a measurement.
{"formula": "Ta3V3Pt2", "space_group": "R32", "property": "electric field gradients and quadrupole couplings", "method": {"name": "r²SCAN", "program": "dft", "known_error": "These runs use the DFT code's usual PAW data, as the ground state did."}, "notes": ["The gradients are for atoms at rest. Vzz is the tensor's principal value of largest size. A coupling is the size of eQVzz/h, for the isotope's tabulated quadrupole moment Q (Stone, IAEA, INDC(NDS)-0833, 2021).", "Spin–orbit coupling is left out, which can move the gradients at and beside Ta and Pt. In our tests it moved some heavy elements' by next to nothing, and Bi's in Bi₂Se₃ by over half.", "We haven't compared a gradient at Pt with measurement, so the known error doesn't cover it.", "The remaining notes are on the crystal's structure and ground state.", "r²SCAN can give a metal moments that are too large, or that the real one lacks, and can choose the wrong order."], "caution": "Some of these results are doubtful; see the notes after them.", "structure": {"cell": {"a": 7.043, "c": 8.716}, "sites": [["Ta", "9d", 0.2569, 0, 0], ["V", "9e", 0.7583, 0, 0.5], ["Pt", "6c", 0, 0, 0.247]], "relaxed_in": "r²SCAN", "starting_structure": "a calculated one from the Open Quantum Materials Database"}, "values": {"sites": {"Ta": {"Vzz_1e21_V_per_m2": 13.7, "asymmetry": 0.02, "isotope": "181Ta", "quadrupole_coupling_size_MHz": 1048, "highest_NQR_line_MHz": 225}, "V": {"Vzz_1e21_V_per_m2": 1.37, "asymmetry": 0.35, "isotope": "51V", "quadrupole_coupling_size_MHz": 1.72, "highest_NQR_line_MHz": 0.365}, "Pt": {"Vzz_1e21_V_per_m2": 0.71, "asymmetry": 0.39, "Vzz_axis": "at 64° to its shortest bond (to Ta)"}}}, "ground_state": {"method": "r²SCAN", "program": "dft", "energy_above_hull_meV_per_atom": 6, "magnetic_order": "ferrimagnetic"}, "notes_on_the_results": {"notes": ["By Löwdin's projections in the DFT code, Pt's d orbitals hold 8.75 electrons, and dxy + dx²−y² − (dxz + dyz)/2 − dz² is +0.01, with z along the axis of Vzz. These counts move charge from anions to cations, so they compare only between sites with like neighbours, and to about 0.03 electron. A positive imbalance makes Vzz more positive, but uneven p orbitals, which aren't counted, often outweigh it.", "The gradient at Pt is what is left of large parts that cancel.", "At Ta and V, a coarser mesh of k-points may change the gradient by up to a quarter, or by 0.04 × 10²¹ V/m² where it is small.", "The gradients are those of the magnetic state, whose order, uneven filling of the orbitals or slight distortion can give a site a gradient or an asymmetry that the structure's symmetry forbids. Where it makes a site's atoms differ, the largest is given. Vzz runs from −0.93 to +1.37 at V. An NQR line leaves out the hyperfine field of that order, which would split it.", "The remaining notes are on the crystal's structure and ground state.", "A non-collinear magnetic order, of which none was calculated, is likely to be lower."]}, "run_times": {"this_property": ["r²SCAN single point with electric field gradients (8 atoms, 3,136 k-points, spin-polarised): 5.5 min on 16 vCPUs (Intel Xeon).", "r²SCAN single point with electric field gradients on a coarser k-mesh as a check (8 atoms, 1,458 k-points, spin-polarised): 4.9 min on 16 vCPUs (Intel Xeon).", "r²SCAN single point (8 atoms, 700 k-points, spin-polarised): 1.7 min on 16 vCPUs (AMD EPYC).", "Together these used 3.2 vCPU-hours."]}}